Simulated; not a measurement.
{"formula": "RhPd2Cu5", "space_group": "I4/mmm", "property": "relaxed structure and formation energy", "method": {"name": "r²SCAN", "program": "dft", "known_error": "On alloys and other crystals with few anions or none in our tests, it missed measured formation enthalpies by 0.05 eV per atom and volumes by 1.5% on average. Its competing phases and elements may have used any of our builds. Put on one zero, their energies agreed within 0.13 meV per atom in nine of ten, but about one magnetic run in fifty ended in another state."}, "notes": ["A learned potential took the relaxation's first steps, and DFT finished it. No distortion of lower symmetry was looked for, except any that an order of spins or orbitals brings, so the crystal may be unstable against one.", "The hull is built from a list of measured and predicted phases of these elements, in the same method. Most of those were relaxed by a learned potential and then loosely by DFT, which in a few left the potential's cell as it was.", "In our tests the cohesive energies of 22 transition metals missed by 0.4 eV per atom on average, and a compound carries its elements' errors in proportion.", "The states at the Fermi level are averaged over about 0.1 eV.", "A label such as Cu1 counts that element's sites, in the structure's order.", "The formation energy is relative to fcc Rh, fcc Pd (ferromagnetic in r²SCAN, unlike the real metal; the moments lower that metal by about 10 meV per Pd atom) and fcc Cu.", "Our list of phases has no other structure of this formula, so none was compared."], "caution": "Some of these results are doubtful; see the notes after them.", "values": {"formation_energy_eV_per_atom": -0.031, "energy_above_hull_meV_per_atom": 61, "cohesive_energy_eV_per_atom": 4.17, "band_gap_eV": 0.0, "states_at_fermi_level_per_eV_per_atom": 0.61, "unenhanced_sommerfeld_coefficient_mJ_per_K2_per_mol_of_atoms": 1.44, "density_g_per_cm3": 10.34, "volume_Å3_per_atom": 12.71, "magnetic_order": "ferromagnetic", "kind_of_order_is_decided_in_this_method": false, "net_moment_μB_per_formula_unit": 0.38, "dimensions_of_bonding": 3, "is_polar": false, "nearest_neighbours_Å": {"Cu–Cu": 2.51, "Rh–Cu": 2.51, "Pd–Cu": 2.59}, "neighbours": {"Rh": "12 Cu (8 at 2.51 and 4 at 2.96 Å) and 2 Pd at 2.90 Å", "Pd": "9 Cu (8 at 2.59 and 1 at 2.90 Å), 1 Rh at 2.90 Å and 4 Pd at 2.96 Å", "Cu1": "8 Cu at 2.51 Å, 2 Pd at 2.90 Å and 4 Rh at 2.96 Å", "Cu2": "2 Rh at 2.51 Å, 8 Cu at 2.51 to 3.04 Å and 4 Pd at 2.59 Å"}, "lowest_mixture_of_other_formulas": [{"formula": "PdCu3", "space_group": "P4/mmm", "share_of_atoms": 0.7, "formation_energy_eV_per_atom": -0.102, "structure_is_from": "the Materials Project"}, {"formula": "Pd3Cu4", "space_group": "R-3", "share_of_atoms": 0.175, "formation_energy_eV_per_atom": -0.121, "structure_is_from": "Alexandria"}, {"formula": "Rh", "share_of_atoms": 0.125}], "energy_above_that_mixture_meV_per_atom": 61}, "structure": {"cell": {"a": 4.187, "c": 11.603}, "sites": [["Rh", "2a", 0, 0, 0], ["Pd", "4e", 0, 0, 0.25], ["Cu", "2b", 0, 0, 0.5], ["Cu", "8g", 0, 0.5, 0.1192]], "relaxed_in": "r²SCAN", "before_relaxation": {"source": "a calculated one from the Alexandria database", "space_group": "I4/mmm", "cell": {"a": 3.922, "c": 13.777}, "sites": [["Rh", "2a", 0, 0, 0], ["Pd", "4e", 0, 0, 0.2492], ["Cu", "2b", 0, 0, 0.5], ["Cu", "8g", 0, 0.5, 0.1208]]}}, "notes_on_the_results": {"notes": ["The crystal's relaxation moved far from the starting structure.", "The magnetic order is undecided, since the lowest states are too close to rank with confidence. DFT often gives a metal weak moments that the real one lacks, so this one's may not be real."]}, "run_times": {"relaxation_and_ground_state": ["The learned potential PET-MAD, first guess at the structure, which DFT may not use (8 atoms): 12 s on 4 vCPUs (AMD EPYC).", "r²SCAN single point, 15 runs: from 9 s (8 atoms, 288 k-points, light settings) to 67 s (16 atoms, 144 k-points, spin-polarised, light settings) on 4 vCPUs (Intel Xeon), summing to 7.4 min.", "r²SCAN single point, 3 runs (16 atoms, spin-polarised, light settings): from 22 s (288 k-points) to 69 s (144 k-points) on 16 vCPUs, summing to 2.2 min.", "r²SCAN relaxation, 2 runs (8 atoms, 400 k-points): 12 s (2 steps) and 50 s (12 steps) on 4 vCPUs (Intel Xeon).", "r²SCAN relaxation, 2 runs (8 atoms, 864 k-points, 6 steps): 11 s and 21 s (spin-polarised) on 16 vCPUs (Intel Xeon).", "r²SCAN single point with band energies (8 atoms, 864 k-points, bands at 187 k-points, spin-polarised): 22 s on 16 vCPUs (Intel Xeon).", "Together these used 85 vCPU-minutes."]}}